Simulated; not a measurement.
{"formula": "Cu2TiTe3", "space_group": "C2/m", "property": "point defect", "of": {"defect": "Sb on Te's site", "site": ["Te", "4i", 0.2481, 0, 0.2117]}, "method": {"name": "HSE06 supercell at one k-point, with the atoms held where r²SCAN left them after a search in PBEsol, and corrected for its size", "program": "VASP 6.6.1, with our DFT code for the band gap and the permittivities, our DFT code for the step to the valence-band top, and pydefect 0.10.1 for the correction", "known_error": "Only two deep acceptors' levels were checked, which were 0.06 and 0.13 eV deeper than measured; those tests had no host whose gap r²SCAN closes. Any check of this hybrid's levels against measurement, here or in the notes, used r²SCAN's step from the supercell's highest filled level to the valence-band top. None was repeated with the hybrid's own step, which is used here. That step is calculated in our DFT code, and is taken to be the same in VASP."}, "notes": ["Only the nearest neighbours are listed, so longer bonds may be left out.", "The remaining notes are on the crystal's structure and ground state.", "r²SCAN puts Cu's and Ag's filled d levels too high, so such a compound's gap is typically 0.6 to 1.1 eV too narrow, and can close."], "caution": "Some of these results are doubtful; see the notes after them.", "values": {"host_band_gap_eV": 0.4, "stable_charges": [0, -1], "transition_levels": [{"charges": "0/-1", "above_valence_band_eV": null, "below_conduction_band_eV": null}]}, "structure": {"cell": {"a": 19.987, "b": 4.003, "c": 7.179, "beta": 97.69}, "sites": [["Cu", "4i", 0.0456, 0, 0.1521], ["Cu", "4i", 0.2852, 0, 0.575], ["Ti", "4i", 0.3537, 0, 0.9393], ["Te", "4i", 0.0859, 0, 0.8317], ["Te", "4i", 0.2481, 0, 0.2117], ["Te", "4i", 0.4158, 0, 0.6369]], "relaxed_in": "r²SCAN", "starting_structure": "a measured one from the Crystallography Open Database"}, "ground_state": {"method": "r²SCAN", "program": "our DFT code", "energy_above_hull_meV_per_atom": 0, "magnetic_order": "none"}, "notes_on_the_results": {"notes": ["Charges from +1 to −1 were calculated, in a supercell of 48 atoms whose images lie 10.8 Å apart. There, at one mean-value k-point, away from Γ, VASP relaxed ten defect structures with PBEsol, and then, with r²SCAN, the best at each charge that the defect held. A relaxation stops, often at its first step in the second functional, once it is predicted to gain under 4 meV more in the first or 8 meV in the second, and that gain is counted. One that runs out of steps may have up to 50 meV left. The size correction (after Kumagai and Oba) uses a static permittivity of 14 to 35 by axis, from our DFT code's perturbation theory with r²SCAN. That functional gives this crystal next to no gap, so the permittivity is a rough one, from a coarse k-mesh that avoids the points of high symmetry. Of three sites it is on the one that is lowest at a charge of −1, by 0.42 and 0.47 eV in PBEsol. Its other charges were started only there, and on another site its levels may differ.", "VASP then ran HSE06 on two of the defect's structures and on the perfect cell, with the atoms held. Those are the states that were stable in r²SCAN or might become so, and the hybrid hasn't tested any other charge. The valence-band top is the perfect cell's highest level, moved by HSE06's own step from its k-point to the true top, and the gap of 0.4 eV is HSE06's by our DFT code. Spin–orbit coupling is left out, and may narrow that gap by up to a few tenths of an eV. The step from the perfect cell's highest filled level to the valence-band top is 0.26 eV, by two HSE06 runs in our DFT code on r²SCAN's structures: the perfect supercell at its one k-point, and the crystal's own cell on a k-mesh. Having only one k-point shifts that level, usually downwards through the exact exchange, and counting the step from it cancels that error.", "A carrier is widely spread in the hybrid. In so small a cell its exchange with itself and the size correction then make its level too deep, so that isn't settled. In our tests such acceptors came out 0.15 to 0.35 eV deeper than measured.", "As the Fermi level rises through the gap, the defect's charge goes from 0 to −1. (0/−1) isn't settled, and came out 0.09 eV above the valence-band top and 0.31 eV below the conduction-band bottom. No positive state was found to be stable in the gap.", "Counting from the valence-band top, the study from r²SCAN's energies, in the same gap, has (0/−1) shallow, about 0.013 eV from the valence-band top by a hydrogen-like model.", "At a charge of −1, it has 3 Cu at 2.61 to 2.65 Å and 3 Ti at 2.91 to 2.96 Å, where Te had 3 Cu at 2.61 to 2.66 Å and 3 Ti at 2.95 to 3.06 Å. At a charge of 0, with one unpaired electron, it has 3 Cu at 2.62 to 2.65 Å and 3 Ti at 2.93 to 2.97 Å, where Te had 3 Cu at 2.61 to 2.66 Å and 3 Ti at 2.95 to 3.06 Å.", "At a charge of 0 a carrier has a wide orbital, which in so small a cell gains up to 0.11 eV too much by exchange with itself, so it may be bound that much less.", "The remaining notes are on the crystal's structure and ground state.", "Spin–orbit coupling takes the ground state's density of states at the Fermi level from 0.03 to 0.06 per eV per atom."]}, "run_times": {"this_property": ["Our DFT code, r²SCAN single point (12 atoms, 36 k-points): 7 s on 4 vCPUs (Intel Xeon 6975P-C).", "Our DFT code, HSE06 single point with band energies, 4 runs (12 atoms, 64 k-points): from 3.5 min (bands at 11 k-points) to 7.4 min (bands at 9 k-points) on 16 vCPUs, summing to 22 min.", "Our DFT code, HSE06 single point (12 atoms, 64 k-points): 2.6 min on 16 vCPUs (AMD EPYC).", "Our DFT code, r²SCAN single point with band energies (12 atoms, 80 k-points, bands at 4 k-points): 19 s on 4 vCPUs (AMD EPYC).", "Our DFT code, r²SCAN DFPT permittivity and Born charges with their ground state (12 atoms, 36 k-points): 3.2 min on 16 vCPUs (AMD EPYC).", "Our DFT code, r²SCAN DFPT Γ-point phonons with their ground state (12 atoms, 36 k-points): 15 min on 16 vCPUs (AMD EPYC).", "pydefect, finite-size charge corrections, 10 runs: 2 to 4 s each on 4 vCPUs, summing to 30 s.", "Our DFT code, HSE06 single point of the perfect supercell for the step to the valence-band top (48 atoms, 1 k-point): 15 s on 16 vCPUs (Intel Xeon).", "Our DFT code, HSE06 single point with band edges for the step to the valence-band top (12 atoms, 84 k-points): 23 s on 16 vCPUs (Intel Xeon).", "Its runs, timed or not, include those on the perfect crystal, and the semilocal search for the defect's structures."]}}